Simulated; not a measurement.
{"formula": "Sr3Ta6Si4O26", "space_group": "P-62m", "property": "point defect", "of": {"defect": "F on O's site", "site": ["O", "3f", 0.7848, 0, 0]}, "method": {"name": "HSE06 supercell at one k-point, with the atoms held where r²SCAN left them after a search in PBEsol, and corrected for its size", "program": "VASP 6.6.1, with our DFT code for the band gap and the permittivities, and pydefect 0.10.1 for the correction"}, "notes": ["Charges from +1 to −1 were calculated, in a supercell of 117 atoms whose images lie 11.7 Å apart. There, at one mean-value k-point, away from Γ, VASP relaxed eleven defect structures with PBEsol, and then, with r²SCAN, the best at each charge that the defect held. A relaxation stops, often at its first step in the second functional, once it is predicted to gain under 4 meV more in the first or 8 meV in the second, and that gain is counted. One that runs out of steps may have up to 50 meV left. The size correction (after Kumagai and Oba) uses a static permittivity of 30 to 71 by axis. Of three sites it is on the one that is lowest at a charge of +1, by 0.17 and 2.13 eV in PBEsol. Its other charges were started only there, and on another site its levels may differ. Of the five sites that O has, only three were calculated.", "Only the nearest neighbours are listed, so longer bonds may be left out.", "A shallow level's depth isn't the hybrid's own, since the model takes its mass and permittivity from the study in r²SCAN. In such a compound of Ta, HSE06's gap may be too wide as well as too narrow, and the levels' depths err with it.", "The remaining notes are on the crystal's structure and ground state.", "In a wide-gap oxide of Ti, V, Nb, Ta, Mo or W, the gap in r²SCAN is typically 0 to 15% below the measured edge of absorption, by our tests."], "caution": "Some of these results are doubtful; see the notes after them.", "structure": {"cell": {"a": 8.932, "c": 7.633}, "sites": [["Sr", "3f", 0.3993, 0, 0], ["Ta", "6i", 0.7616, 0, 0.255], ["Si", "4h", "1/3", "2/3", 0.2891], ["O", "2d", "1/3", "2/3", 0.5], ["O", "3f", 0.7848, 0, 0], ["O", "3g", 0.713, 0, 0.5], ["O", "6i", 0.187, 0, 0.2713], ["O", "12l", 0.1774, 0.6868, 0.2061]], "relaxed_in": "r²SCAN", "starting_structure": "a measured one from the Crystallography Open Database"}, "values": {"host_band_gap_eV": 4.71, "stable_charges": [1, 0], "further_charges_may_be_stable": true, "transition_levels": [{"charges": "+1/0", "above_valence_band_eV": 4.71, "below_conduction_band_eV": 0.0, "kind": "shallow donor"}]}, "ground_state": {"method": "r²SCAN", "program": "our DFT code", "energy_above_hull_meV_per_atom": 5, "magnetic_order": "none"}, "notes_on_the_results": {"notes": ["VASP then ran HSE06 on two of the defect's structures and on the perfect cell, with the atoms held. Those are the states that were stable in r²SCAN or might become so, and the hybrid hasn't tested any other charge. The valence-band top is the perfect cell's highest level, moved by r²SCAN's step from its k-point to the true top, and the gap of 4.7 eV is HSE06's by our DFT code. These values leave out spin–orbit coupling, which narrows the ground state's gap by 0.04 eV.", "As the Fermi level rises through the gap, the defect's charge goes from +1 to 0. (+1/0) is shallow: no deeper state of its electron was found, and a hydrogen-like model with a calculated band mass of 1.2 free-electron masses binds it by under 0.01 eV. No negative state was found to be stable in the gap (but no starting structure put a second electron into the first one's distortion).", "Counting from the valence-band top, the study from r²SCAN's energies, in the same gap, has (+1/0) at 4.64 eV. That study's energy at a charge of 0 isn't plain r²SCAN's, whose self-interaction tends to spread a carrier. The trapped electron's energy is taken from its orbital, as calculated in the same structure without that carrier.", "At a charge of +1, it has 2 Ta at 2.11 Å, where O had 2 Ta at 1.96 Å.", "At a charge of 0, HSE06 leaves a force of 2.0 eV/Å, net of any in the perfect cell, on an atom of a localised state that misses being stable by 0.49 eV, so that state might gain up to some tenths of an eV by relaxing.", "At a charge of −1 the extra electrons spread widely from each of the search's usual starting structures that settled in PBEsol, whose conduction band lies too low. So three distorted starting structures were relaxed again at a k-point where that band lies 0.17 eV higher. None gave a settled structure with those electrons localised in the gap. A DX centre isn't ruled out."], "on_the_method": {"known_error": "Twenty donors' levels were 0.13 eV from measured ones on average, but the eight deeper than 0.1 eV were 0.3 off and the worst 1.2."}}, "run_times": {"this_property": ["Our DFT code, HSE06 single point (39 atoms, 3×3×3 k-mesh): 2.5 min on 16 vCPUs (AMD EPYC).", "Our DFT code, r²SCAN single point with band energies (39 atoms, 4×4×4 k-mesh, bands at 4 k-points): 16 s on 16 vCPUs (AMD EPYC).", "Our DFT code, r²SCAN DFPT Γ-point phonons, permittivity and Born charges with their ground state (39 atoms, 3×3×3 k-mesh, further k-points of its own for the field's response): 2.7 min on 16 vCPUs (AMD EPYC).", "pydefect, finite-size charge corrections, 14 runs: 3 to 6 s each on 4 vCPUs (AMD EPYC), summing to 45 s.", "Its runs, timed or not, include those on the perfect crystal, and the semilocal search for the defect's structures."]}}